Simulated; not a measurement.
{"formula": "K3Pd3As2", "space_group": "R-3m", "property": "optical response and colour of a metal", "method": {"name": "r²SCAN+rVV10", "program": "dft", "known_error": "In our tests on 21 metals, its reflectance near 633 nm missed the measured one by 4 percentage points in the median, but by 19 to 28 in copper, TiN and AuAl₂, and in an earlier test by 38 in VN."}, "notes": ["The spectrum is that of independent particles, without local fields or spin–orbit coupling. The free electrons' damping isn't calculated, but taken as 0.1 eV. The transitions between bands are smeared by 0.1 eV, and their lifetimes, which would smooth peaks and dips, are left out.", "A reflectance is a flat surface's at normal incidence, and the colour is that of its mirror reflection in daylight. They and ε are means over polarisations. The film is free-standing and has that mean ε, and the sunlight is AM1.5G. The sphere is far smaller than the wavelength, and a value for a range is a mean over photon energy. The dip is the lowest clear local minimum from 390 to 750 nm, and its place is only rough.", "The lowest plasmon is taken as the first energy at which ε₁ rises through zero with an ε₂ under 2, or under 5 if that zero is sharp."], "structure": {"cell": {"a": 5.702, "c": 20.55}, "sites": [["K", "3a", 0, 0, 0], ["K", "6c", 0, 0, 0.4153], ["Pd", "9d", 0.5, 0, 0.5], ["As", "6c", 0, 0, 0.2546]], "relaxed_in": "r²SCAN+rVV10", "starting_structure": "a calculated one from the Alexandria database"}, "values": {"unscreened_plasma_energy_of_free_electrons_eV": 2.17, "polarisation_of_plasmon_and_onset": "none, as they are those of the mean ε", "lowest_plasmon_eV": null, "interband_onset_eV": null, "reflectance_percent": {"450 nm": 18, "550 nm": 22, "633 nm": 38, "650 nm": 39}, "permittivity_at_633_nm": {"ε1": 0.53, "ε2": 4.1}, "dip_in_reflectance": {"wavelength_nm": 500, "reflectance_percent": 14}, "interband_ε2": {"0.5 eV": 35, "0.75 eV": 18, "1 eV": 11, "1.25 eV": 9.5, "1.5 eV": 8.4, "2 eV": 3.7, "3 eV": 4.0, "5 eV": 3.9}, "colour_CIELAB": {"L*": 57, "a*": 18, "b*": 12, "C*": 21}, "sunlight_absorbed_by_an_opaque_piece_percent": 62, "daylight_through_a_10_nm_film_percent": 74, "width_of_hyperbolic_range_eV": 0.0, "absorption_of_a_small_sphere_in_water_um2_per_um3": {"400 to 700 nm": 18, "700 to 1350 nm": 13}, "mean_interband_ε2_from_800_to_2500_nm": 15}, "ground_state": {"method": "r²SCAN+rVV10", "program": "dft", "energy_above_hull_meV_per_atom": 0, "magnetic_order": "none"}, "notes_on_the_results": {"notes": ["The mean ε₁ first rises through zero at 1.75 eV, but with an ε₂ of 4.9 that is too damped to count as a plasmon. With such a loss a zero counts only if its width is under a fifth of its energy, and this one's width is 1.14 eV. The mean ε has no plasmon up to 24 eV. By axis, the lowest plasmons are: none under 8 eV (a zero at 2.25 eV is too damped) across c and 6.25 eV (a zero at 0.88 eV is too damped) along c.", "Up to 8 eV, the mean ε₂ of the transitions between bands has local peaks of 9.6 at 4.0 eV and 3.2 at 7.4 eV. It is already over 1 at 0.3 eV, the lowest energy that is looked at, so no onset is given.", "At 633 nm, by axis, ε is −2.5 + 4.4i across c and 6.6 + 3.4i along c. Depending on the polarisation, it reflects 45% across c and 23% along c, a contrast of 23 points by the unrounded values.", "Between 0.5 and 5 eV, a small sphere of it in water absorbs with its most prominent peak at 2.04 eV, where its cross-section for each volume is 36 μm² per μm³ and ε is −1.9 + 3.5i for the polarisation that absorbs most. By 5 eV that cross-section has risen further, to 85. The sphere's plasmon needs ε₁ near −3.5 and a small ε₂.", "From 5.02 eV to 6.24 eV, ε₁ is negative for one polarisation and positive for another, and that is the widest of several such stretches. But to count as hyperbolic it has to be larger in size than ε₂ in both, and no such range is 0.05 eV wide. Within that stretch it comes nearest at 5.24 eV, where ε is 0.92 + 3.1i across c and −1.2 + 4.0i along c."]}, "run_times": {"this_property": ["r²SCAN+rVV10 single point with independent-particle optics (8 atoms, 320 k-points, 125 bands, k·p interpolation between the k-points): 51 s on 4 vCPUs (AMD EPYC)."]}}